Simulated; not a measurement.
{"material": "amorphous SiO₂/largely crystalline HfO₂ with an oxide layer of 50% Tb and 50% Zr", "family": "dipole layers between amorphous silica and largely crystalline hafnia", "design": {"dopant": "Zr", "codopant": "Tb", "share": 50}, "added_cations_1e14_per_cm2": {"Tb": 3.63, "Zr": 3.63}, "method": "Learned potentials made this structure. NEP89 quenched the two films, and PET-MAD relaxed them, and then, with every mass set to 25 u, melted the middle of the stack at 5000 K, held it at 3200 K for 4.5 ps, cooled it to 1400 K in 9 ps and then to 100 K, and relaxed it. r²SCAN in our DFT code at 500 eV (PAW, Γ point, dipole correction) then relaxed it for up to 12 steps, towards 0.12 eV/Å. Atoms tagged 0 stayed where the potentials put them, and those tagged 2 moved as one body. The undoped stacks' and crystalline oxides' values were calculated beforehand in our DFT code, with the same PAW files. A threshold shift is the vacuum step of a blank, which is the same stack with a layer of HfO₂, less this stack's. The learned potential is poor for open 4f shells, so it melted Y in place of Tb, and only the DFT relaxation tells the two apart. There Tb is trivalent, with its 4f electrons held in the core, so their levels are left out of the gap.", "check_against_measurements": "This method missed its check: for six elements, differences between mean shifts were 0.32 V off, where 0.25 was allowed and predicting no change gives 0.44. That supports a large change's direction, and not its size. The other quantities are unchecked. No measured shift was compared for Tb. No measured shift was compared for Zr.", "limits": "There is no silicon channel, gate metal or fixed charge, and the layer was put at the interface by hand. The potentials have no explicit long-range electrostatics. PET-MAD's energies favour large dipoles more than r²SCAN's do, so it probably exaggerates differences between layers. The slab's free faces can set its gap. The melt's height is fixed by an assumed volume for each oxide, which the added thickness mostly repeats.", "note": "This is one small glass. Its step scatters from glass to glass by 0.6 to 1.2 V, depending on the layer, so only the mean of many is a prediction. A state's shares are as our DFT code divides it among the atoms, and another division would give other shares.", "caution": "Some of these results are doubtful; see the notes after them.", "zero_of_the_shifts": "The blank only adds HfO₂ to HfO₂, which should shift nothing, yet its vacuum step lies 0.26 ± 0.05 V from that of the stack with no layer, for an unknown cause. So the zero of these shifts is unsure by about that much, and those from the blank were mostly more negative than the measured ones.", "threshold_shift_of_all_cells_V": {"mean": -0.348, "standard_error": 0.06, "cells": 125, "mean_from_the_stack_with_no_layer": -0.085}, "r2SCAN": {"vacuum_step_hafnia_less_silica_eV": -1.161, "slab_gap_eV": 4.298, "highest_filled_state_shares": {"O": 0.95, "Si": 0.03, "Hf": 0.01, "Tb": 0.01, "Zr": 0.0}, "lowest_empty_state_shares": {"O": 0.39, "Si": 0.0, "Hf": 0.54, "Tb": 0.05, "Zr": 0.02}, "threshold_shift_V": 0.707, "largest_force_left_eV_per_angstrom": 0.074, "dopants": {"Tb": {"effective_coordination_number": 5.32, "oxygen_bond_angstrom": 2.298, "share_of_its_oxygens_on_Si": 0.32, "share_of_its_oxygens_on_Hf": 0.63}, "Zr": {"effective_coordination_number": 5.23, "oxygen_bond_angstrom": 2.059, "share_of_its_oxygens_on_Si": 0.29, "share_of_its_oxygens_on_Hf": 0.53}}, "Si_O_Si_bridges": 41, "oxygens_on_one_Si": 14, "O_O_bonds": 0}, "structure_from_the_learned_potentials": {"cell_angstrom": [10.5, 10.5, 29.0], "elements": "O O Si Si Si O O O Si O O Si O O Si O Si O Si Si O O O O O Si O Si O O O O Si O Si Si O O Si O O O O Si O O O O O O Si O O Si O O O O O O Si O Si O Si Si O O O Si Si O O O O O O O Hf O O Hf O Hf O Hf Hf O Hf O Hf Hf O O Hf O O O Hf O O O O O O Hf O O Hf O O Hf O O Hf O Hf O Hf O Hf Hf Hf O Hf O Hf O O O Hf O O O O O O O O O Hf O O Hf O Tb Zr Zr O O O O Tb Tb O O O O Tb O O Zr Zr O O O", "tags": "1110001110011001101110100001111000000010001001111010111100111110101110002211112111212211122112112221222112211121111121111221221112121211221111121111111111111111111111", "positions_angstrom": [[4.968, 10.106, 11.103], [9.339, 0.059, 11.004], [0.408, 6.294, 10.914], [5.177, 0.056, 6.824], [10.236, 8.836, 7.21], [8.065, 0.122, 8.523], [7.098, 7.726, 15.581], [1.849, 10.481, 10.566], [6.681, 2.732, 11.103], [1.141, 4.42, 7.603], [4.697, 5.555, 5.643], [1.866, 2.769, 11.989], [0.44, 10.289, 13.109], [2.021, 5.082, 5.239], [1.091, 3.98, 6.037], [2.78, 9.311, 12.886], [5.458, 9.484, 12.513], [6.965, 6.523, 6.787], [8.922, 9.851, 9.64], [4.88, 4.874, 9.47], [1.1, 6.278, 9.431], [5.476, 10.496, 8.387], [8.043, 6.439, 9.216], [4.266, 1.364, 6.425], [8.49, 2.088, 6.794], [3.159, 6.142, 5.769], [2.283, 10.496, 5.453], [5.27, 0.585, 9.858], [1.486, 6.584, 12.029], [1.759, 2.58, 10.358], [5.041, 6.299, 10.27], [9.384, 10.019, 6.414], [2.674, 8.983, 5.967], [4.204, 9.258, 6.544], [2.622, 1.268, 6.437], [8.585, 3.684, 6.45], [8.774, 4.814, 7.631], [2.877, 6.382, 7.356], [2.376, 1.239, 9.624], [6.706, 0.15, 6.218], [2.934, 7.616, 5.085], [1.292, 8.655, 6.799], [10.091, 4.903, 11.112], [8.154, 0.487, 6.945], [1.854, 2.555, 5.859], [7.783, 8.756, 10.11], [3.269, 4.703, 9.27], [2.453, 1.391, 12.628], [5.711, 3.89, 10.47], [9.471, 7.399, 7.017], [8.683, 7.475, 15.344], [7.084, 4.106, 5.86], [7.232, 6.609, 11.7], [9.502, 3.779, 12.106], [6.588, 1.463, 10.144], [7.044, 9.526, 12.571], [10.009, 3.853, 5.604], [5.543, 4.683, 8.007], [5.011, 7.91, 12.401], [9.715, 7.413, 11.055], [8.175, 7.274, 10.558], [9.242, 8.079, 13.969], [1.817, 10.422, 12.225], [2.164, 1.002, 7.997], [5.61, 6.558, 11.774], [2.068, 5.464, 8.42], [2.848, 3.871, 12.717], [3.959, 1.522, 9.779], [0.315, 2.868, 12.488], [8.352, 6.4, 7.649], [6.032, 5.204, 6.533], [10.206, 9.215, 8.79], [9.389, 3.375, 22.27], [1.884, 10.235, 21.651], [10.382, 0.188, 17.846], [9.861, 3.486, 18.47], [4.953, 1.496, 17.108], [2.193, 3.081, 17.906], [3.326, 8.636, 22.1], [5.156, 3.526, 18.821], [9.274, 5.962, 15.642], [6.162, 7.558, 19.889], [9.968, 8.719, 23.915], [5.805, 3.774, 20.746], [1.914, 1.64, 23.576], [3.095, 1.599, 21.913], [8.932, 9.779, 12.871], [5.075, 5.772, 20.961], [8.534, 3.892, 15.424], [4.143, 3.417, 22.066], [8.701, 1.456, 22.066], [0.667, 0.126, 19.895], [1.65, 5.272, 15.322], [6.825, 4.792, 22.811], [5.926, 0.058, 21.032], [5.04, 7.193, 18.241], [9.78, 7.069, 22.029], [7.227, 7.782, 23.841], [5.951, 6.656, 22.89], [4.054, 3.024, 15.233], [9.894, 10.21, 21.775], [1.519, 3.591, 21.777], [1.995, 8.687, 23.73], [6.893, 2.009, 21.201], [1.441, 8.479, 15.399], [0.64, 6.962, 23.49], [1.738, 6.851, 21.791], [9.539, 1.387, 19.994], [8.809, 8.908, 18.514], [2.378, 5.166, 19.946], [1.907, 5.066, 23.799], [4.981, 3.578, 13.597], [2.925, 8.187, 20.187], [4.906, 5.221, 16.301], [9.066, 1.721, 17.81], [0.072, 8.673, 19.577], [8.734, 5.279, 22.031], [5.272, 9.484, 19.401], [1.044, 3.693, 19.694], [9.509, 8.31, 16.556], [1.252, 6.894, 19.708], [3.038, 5.212, 22.091], [0.526, 3.424, 23.471], [2.102, 0.658, 15.481], [8.397, 8.578, 22.436], [9.91, 1.459, 23.758], [3.644, 1.793, 18.554], [10.21, 5.23, 20.371], [7.629, 4.575, 20.217], [7.394, 10.372, 22.434], [5.713, 3.471, 16.791], [9.93, 5.25, 23.811], [7.561, 4.575, 17.217], [5.411, 8.427, 21.653], [7.45, 6.924, 21.433], [1.892, 1.846, 20.168], [3.956, 6.802, 23.151], [4.322, 0.06, 22.338], [7.801, 10.416, 17.7], [8.989, 4.22, 13.556], [8.749, 5.239, 18.692], [4.538, 1.488, 20.317], [7.838, 7.128, 18.634], [0.702, 10.309, 23.364], [4.588, 9.259, 16.524], [2.804, 6.097, 13.504], [5.268, 7.088, 16.208], [3.222, 9.526, 14.858], [8.233, 3.12, 11.32], [7.487, 2.187, 16.556], [0.031, 6.182, 18.135], [5.026, 5.47, 12.862], [1.897, 2.946, 15.713], [6.542, 0.181, 15.875], [7.656, 9.169, 20.224], [2.552, 0.026, 18.583], [8.536, 0.182, 14.633], [6.594, 3.771, 14.807], [0.088, 10.244, 15.512], [3.816, 7.45, 14.894], [2.19, 7.389, 17.864], [0.887, 6.789, 16.362], [3.647, 8.847, 18.34], [10.025, 2.485, 16.018], [5.952, 2.32, 12.497], [5.058, 10.144, 13.981]]}, "structure_after_r2SCAN": {"cell_angstrom": [10.5, 10.5, 29.0], "elements": "O O Si Si Si O O O Si O O Si O O Si O Si O Si Si O O O O O Si O Si O O O O Si O Si Si O O Si O O O O Si O O O O O O Si O O Si O O O O O O Si O Si O Si Si O O O Si Si O O O O O O O Hf O O Hf O Hf O Hf Hf O Hf O Hf Hf O O Hf O O O Hf O O O O O O Hf O O Hf O O Hf O O Hf O Hf O Hf O Hf Hf Hf O Hf O Hf O O O Hf O O O O O O O O O Hf O O Hf O Tb Zr Zr O O O O Tb Tb O O O O Tb O O Zr Zr O O O", "tags": "1110001110011001101110100001111000000010001001111010111100111110101110002211112111212211122112112221222112211121111121111221221112121211221111121111111111111111111111", "positions_angstrom": [[5.047, 10.323, 11.073], [9.376, 0.17, 10.931], [0.473, 6.414, 10.845], [5.177, 0.056, 6.824], [10.236, 8.836, 7.21], [8.065, 0.122, 8.523], [7.187, 7.935, 15.467], [1.911, 10.574, 10.52], [6.761, 2.848, 11.035], [1.141, 4.42, 7.603], [4.697, 5.555, 5.643], [1.914, 2.894, 11.916], [0.511, 10.438, 13.034], [2.021, 5.082, 5.239], [1.091, 3.98, 6.037], [2.857, 9.448, 12.82], [5.537, 9.634, 12.44], [6.965, 6.523, 6.787], [8.947, 9.882, 9.623], [4.89, 4.953, 9.463], [1.105, 6.365, 9.346], [5.476, 10.496, 8.387], [8.065, 6.472, 9.215], [4.266, 1.364, 6.425], [8.49, 2.088, 6.794], [3.159, 6.142, 5.769], [2.283, 10.496, 5.453], [5.309, 0.738, 9.786], [1.574, 6.781, 11.909], [1.769, 2.67, 10.293], [5.09, 6.416, 10.184], [9.384, 10.019, 6.414], [2.674, 8.983, 5.967], [4.204, 9.258, 6.544], [2.622, 1.268, 6.437], [8.585, 3.684, 6.45], [8.774, 4.814, 7.631], [2.877, 6.382, 7.356], [2.411, 1.331, 9.584], [6.706, 0.15, 6.218], [2.934, 7.616, 5.085], [1.292, 8.655, 6.799], [10.219, 4.99, 11.037], [8.154, 0.487, 6.945], [1.854, 2.555, 5.859], [7.807, 8.808, 10.124], [3.275, 4.763, 9.308], [2.528, 1.525, 12.544], [5.714, 4.02, 10.535], [9.471, 7.399, 7.017], [8.767, 7.658, 15.254], [7.084, 4.106, 5.86], [7.267, 6.673, 11.683], [9.582, 3.899, 12.025], [6.619, 1.66, 9.983], [7.119, 9.615, 12.522], [10.009, 3.853, 5.604], [5.543, 4.683, 8.007], [5.06, 8.072, 12.271], [9.748, 7.483, 11.028], [8.214, 7.327, 10.543], [9.348, 8.22, 13.87], [1.89, 10.548, 12.168], [2.164, 1.002, 7.997], [5.646, 6.698, 11.69], [2.068, 5.464, 8.42], [2.897, 4.011, 12.611], [3.992, 1.667, 9.692], [0.372, 2.973, 12.452], [8.352, 6.4, 7.649], [6.032, 5.204, 6.533], [10.206, 9.215, 8.79], [9.515, 3.614, 22.104], [2.009, 10.474, 21.486], [10.492, 0.417, 17.725], [9.958, 3.74, 18.264], [5.04, 1.711, 16.965], [2.282, 3.298, 17.733], [3.452, 8.874, 21.934], [5.245, 3.756, 18.669], [9.337, 6.143, 15.567], [6.268, 7.769, 19.729], [10.094, 8.958, 23.749], [5.926, 3.998, 20.582], [2.04, 1.879, 23.41], [3.221, 1.838, 21.748], [9.001, 9.91, 12.794], [5.199, 6.013, 20.799], [8.597, 4.084, 15.304], [4.269, 3.656, 21.9], [8.827, 1.695, 21.9], [0.807, 0.367, 19.733], [1.707, 5.479, 15.188], [6.951, 5.03, 22.645], [6.053, 0.281, 20.866], [5.142, 7.398, 18.097], [9.906, 7.308, 21.863], [7.353, 8.021, 23.675], [6.077, 6.894, 22.724], [4.156, 3.209, 15.062], [10.02, 10.449, 21.609], [1.645, 3.83, 21.611], [2.121, 8.926, 23.564], [7.022, 2.245, 21.014], [1.523, 8.721, 15.323], [0.766, 7.2, 23.324], [1.863, 7.09, 21.625], [9.698, 1.669, 19.847], [8.933, 9.137, 18.386], [2.478, 5.39, 19.77], [2.033, 5.305, 23.633], [5.071, 3.712, 13.424], [3.057, 8.411, 20.033], [4.938, 5.423, 16.148], [9.171, 1.946, 17.668], [0.203, 8.909, 19.433], [8.86, 5.518, 21.865], [5.4, 9.699, 19.232], [1.137, 3.929, 19.525], [9.603, 8.512, 16.437], [1.368, 7.129, 19.553], [3.164, 5.45, 21.925], [0.652, 3.662, 23.305], [2.204, 0.875, 15.364], [8.522, 8.817, 22.27], [10.036, 1.697, 23.592], [3.735, 2.022, 18.404], [10.307, 5.454, 20.209], [7.732, 4.819, 20.036], [7.52, 10.611, 22.268], [5.78, 3.696, 16.638], [10.056, 5.488, 23.645], [7.601, 4.818, 17.066], [5.537, 8.666, 21.487], [7.575, 7.167, 21.271], [2.021, 2.093, 20.004], [4.082, 7.041, 22.986], [4.448, 0.298, 22.172], [7.935, 10.637, 17.551], [9.073, 4.42, 13.446], [8.84, 5.474, 18.504], [4.657, 1.711, 20.151], [7.946, 7.368, 18.485], [0.828, 10.547, 23.198], [4.708, 9.466, 16.398], [2.88, 6.269, 13.407], [5.354, 7.28, 16.075], [3.31, 9.73, 14.768], [8.313, 3.256, 11.224], [7.572, 2.424, 16.44], [0.138, 6.428, 17.999], [5.052, 5.638, 12.79], [1.976, 3.159, 15.535], [6.63, 0.383, 15.744], [7.778, 9.415, 20.073], [2.663, 0.244, 18.439], [8.604, 0.37, 14.51], [6.668, 3.976, 14.653], [0.17, 10.488, 15.406], [3.88, 7.655, 14.801], [2.313, 7.605, 17.719], [0.992, 7.015, 16.235], [3.757, 9.06, 18.198], [10.104, 2.648, 15.868], [6.108, 2.379, 12.449], [5.134, 10.322, 13.883]]}, "notes_on_the_results": {"known_limit": "Where our DFT code holds a lanthanide's 4f shell in the core, it uses pslibrary's PAW files with an added f projector. That projector was set by agreement with VASP, so a repeat in VASP isn't wholly independent. "}, "run_times": ["melt and quench of 2 cells with the learned potential PET-MAD, 64 runs (166 atoms): 2,493 to 5,575 s each on 4 vCPUs (AMD EPYC, Intel Xeon).", "r²SCAN relaxation in our DFT code, 127 runs (166 atoms): 112 to 939 s each on 16 vCPUs (AMD EPYC, Intel Xeon).", "HSE06 single point in our DFT code, 4 runs (166 atoms): 434 to 899 s each on 16 vCPUs (AMD EPYC, Intel Xeon)."]}